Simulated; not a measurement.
{"formula": "Sr2ZnPtO6", "space_group": "I4/m", "property": "orbital make-up of the electronic states", "method": {"name": "r²SCAN, with Löwdin's projections of the states", "program": "our DFT code", "known_error": "In our tests on 61 crystals, our DFT code and VASP agreed within 0.05 eV on a centre and 1 point on a share nine times in ten, but another choice of orbitals often changes a share by 10 to 60% of itself, and typically moves a centre by 0.1 eV, or by 0.3 for an early metal's d and 0.7 for a metal's p."}, "notes": ["Our DFT code projects the states on free atoms' orbitals, made orthogonal by Löwdin's method, and our own script averages over energy, so counts and shares are approximate.", "A shell's centre is the mean energy of the middle 80% of its filled states, over all its element's atoms, and its marks are the means around their 10% and 90% points. Its count includes its share of the bonds, so a formally empty shell has one too.", "What a shell has below the lowest energy that is counted, as in the 2s bands of N, O and F, is left out, so its count can be short.", "In our tests against measurement (in arXiv:1505.05245 and arXiv:2007.11150), r²SCAN put the d states of Zn and Cd 1.6 to 3.2 eV too high.", "Energies are from the Fermi level, and states are counted down to −12 eV, or −17 for Zn 3d. A shell may have gaps between its marks, so its centre is a mean and needn't be a level. Weight in a distant band can pull a mark far out, and the centre too.", "Densities of states are of both spins, and are converged to about 5%, except beside narrow peaks and in dips. Those at the Fermi level are averaged over about 0.1 eV, so beside a steep edge they take in its tail.", "The rest of the states lies in shells that aren't named, such as most elements' outer s, or in no orbital, as between the atoms. Most metals' empty p shells aren't projected on, so their neighbours' counts and shares take in part of that weight.", "The empty d shell of Sr is projected on for the shares, and not for the counts.", "The d shell of Sr is wide enough to take in part of the neighbours' states, so its weight at the Fermi level can be too high.", "These states are calculated without spin–orbit coupling, which would split Pt 5d.", "The remaining notes are on the crystal's structure and ground state.", "Without a U, r²SCAN can turn an insulating oxide or halide with moments into a metal.", "The magnetic orders were compared without spin–orbit coupling, which is strong on Pt, and can change which is lowest.", "r²SCAN can give a metal moments that are too large, or that the real one lacks, and can choose the wrong order."], "caution": "The crystal's structure or ground state is in some doubt; see the notes after the results.", "values": {"filled_shells": {"Zn 3d": {"electrons_per_atom": 9.9, "centre_eV": -4.88, "lower_mark_eV": -6.1, "upper_mark_eV": -2.5}, "Pt 5d": {"electrons_per_atom": 7.1, "centre_eV": -5.2, "lower_mark_eV": -7.0, "upper_mark_eV": -0.6}, "O 2p": {"electrons_per_atom": 5.1, "centre_eV": -2.6, "lower_mark_eV": -6.2, "upper_mark_eV": -0.7}}, "states_at_the_fermi_level_per_eV_per_atom": 0.39, "mean_states_per_eV_per_atom_in_ranges_from_the_fermi_level": {"−1.5 to 0 eV": 0.82, "−0.3 to 0 eV": 0.38, "0 to 0.3 eV": 0.4, "0 to 1.5 eV": 0.13}, "shares_at_the_fermi_level_percent": {"O 2p": 59, "Pt 5d": 33, "Sr 4d": 4, "Zn 3d": 1, "the rest": 3}, "states_at_the_fermi_level_per_eV_per_atom_of_its_element": {"Sr 4d": 0.072, "Zn 3d": 0.041, "Pt 5d": 1.28, "O 2p": 0.39}}, "structure": {"cell": {"a": 5.529, "c": 8.111}, "sites": [["Sr", "4d", 0, 0.5, 0.25], ["Zn", "2a", 0, 0, 0], ["Pt", "2b", 0, 0, 0.5], ["O", "4e", 0, 0, 0.2579], ["O", "8h", 0.2083, 0.3026, 0]], "relaxed_in": "r²SCAN", "starting_structure": "a calculated one from the Open Quantum Materials Database"}, "ground_state": {"method": "r²SCAN", "program": "our DFT code", "energy_above_hull_meV_per_atom": 34, "magnetic_order": "ferromagnetic"}, "notes_on_the_results": {"notes": ["Within 1.5 eV of the Fermi level the density of states, per eV and atom and averaged over about 0.1 eV, is highest (1.12) at −1.25 eV. It stays above half of that from −2.93 to −0.43 eV, which reaches beyond those 1.5 eV. Within 1.5 eV of the Fermi level it is lowest (0.000) at +1.30 eV.", "The remaining notes are on the crystal's structure and ground state.", "By the formula's charges, its Pt has four 5d electrons, and in an octahedron spin–orbit coupling usually leaves such an ion with no moment (J = 0). So the real crystal may well have no moments on Pt, and no order of them. In our tests K₂OsBr₆ and Ba₂YIrO₆ kept their moments even with the coupling, though both are really non-magnetic (Warzanowski et al., doi:10.1103/PhysRevB.108.125120, 2023; and Hammerath et al., arXiv:1707.06027, 2017)."]}, "run_times": {"this_property": ["Our DFT code, r²SCAN single point with density of states, 2 runs (10 atoms, 9×9×9 k-mesh, 16×16×16 k-mesh for the density of states, spin-polarised): 46 to 57 s each on 16 vCPUs (AMD EPYC).", "Of these, the runs added for the analysis of the shells (methods run: r²SCAN) used 12 vCPU-minutes.", "Of these, the runs added for the analysis of the Fermi level (methods run: r²SCAN) used 15 vCPU-minutes.", "A calculation may also rest on runs that weren't added for it."]}}